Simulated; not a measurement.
{"formula": "Li3SbO4", "space_group": "P2/c", "property": "phonon spectrum", "method": {"name": "harmonic phonons by finite displacements in r²SCAN", "program": "The DFT code for the forces and phonopy 4.13 for the interpolation, with our own scripts for the force constants and sums", "known_error": "In our tests of r²SCAN on insulators without moments, the highest optical frequency at Γ, without any longitudinal shift, was typically 1.3% from the measured one (91 crystals) and the entropy at 298 K 1.2% (62), with nine in ten within about 6 and 4%, but one soft polar mode was 30% too low."}, "notes": ["The force constants are from frozen waves at 8 distinct wavevectors, on a superlattice that is at least 10 Å across.", "The LO–TO splitting is from Born charges and ε∞ found by perturbation theory with r²SCAN.", "The optical frequencies at Γ are without the shift of the longitudinal modes.", "The sums over the modes are given whether or not the crystal survives to each temperature, and leave out anharmonicity and thermal expansion.", "An instability between the calculated wavevectors could be missed, as could a weak one to a uniform strain.", "The Debye temperature is that of a Debye spectrum with the same mean frequency, and can lie far from the usual one, which rests on the sound waves.", "The dispersion's lines are in the reciprocal axes of the conventional cell, and run from Γ up to the wave that doubles the primitive cell. A point with * is interpolated, which is least sure for the lowest branches, and can make a real mode imaginary. At ζ = 0 the longitudinal modes have their shift for that direction.", "Wavevectors q are in the reciprocal axes of the conventional cell.", "The values leave out spin–orbit coupling.", "The remaining notes are on the crystal's structure and ground state.", "The gap in r²SCAN is typically 20 to 30% too narrow, by our tests."], "values": {"has_imaginary_modes": false, "highest_frequency_cm-1": 764, "optical_frequencies_at_gamma_cm-1": [135, 180, 207, 209, 216, 236, 237, 244, 253, 259, 278, 283, 287, 291, 306, 307, 321, 326, 326, 339, 344, 362, 374, 383, 406, 410, 416, 424, 446, 448, 449, 454, 487, 498, 513, 524, 560, 570, 601, 602, 629, 651, 664, 691, 722], "highest_longitudinal_frequency_at_gamma_cm-1": 764, "frequencies_at_zone_boundary_cm-1": {"q = (1/2, 0, 0)": [76, 83, 139, 152, 172, 198, 213, 240, 241, 241, 249, 263, 268, 269, 269, 288, 292, 309, 313, 317, 329, 337, 340, 365, 368, 381, 387, 398, 399, 402, 414, 437, 438, 455, 488, 502, 506, 527, 549, 561, 600, 611, 613, 621, 652, 690, 715, 747], "q = (0, 1/2, 0)": [77, 93, 94, 123, 182, 196, 206, 215, 229, 237, 251, 259, 263, 264, 276, 283, 303, 304, 313, 335, 340, 359, 359, 360, 368, 382, 399, 402, 412, 422, 429, 443, 457, 462, 466, 488, 518, 533, 537, 545, 550, 603, 632, 646, 655, 659, 738, 756], "q = (1/2, 1/2, 1/2)": [88, 88, 128, 128, 215, 215, 225, 225, 232, 232, 251, 251, 268, 268, 286, 286, 293, 293, 320, 320, 321, 321, 349, 349, 374, 374, 387, 387, 399, 399, 418, 418, 457, 457, 476, 476, 543, 543, 567, 567, 590, 590, 641, 641, 657, 657, 718, 718], "q = (0, 0, 1/2)": [96, 96, 138, 138, 197, 197, 225, 225, 245, 245, 249, 249, 261, 261, 277, 277, 301, 301, 314, 314, 339, 339, 354, 354, 371, 371, 392, 392, 413, 413, 434, 434, 458, 458, 482, 482, 524, 524, 538, 538, 596, 596, 615, 615, 691, 691, 730, 730], "q = (1/2, 1/2, 0)": [97, 119, 125, 142, 186, 199, 213, 230, 239, 243, 249, 266, 268, 272, 277, 278, 297, 300, 325, 331, 343, 354, 360, 362, 374, 376, 388, 389, 399, 401, 411, 435, 440, 444, 467, 485, 514, 519, 553, 565, 598, 619, 622, 629, 649, 681, 724, 732], "q = (0, 1/2, 1/2)": [109, 109, 143, 143, 207, 207, 224, 224, 231, 231, 250, 250, 274, 274, 276, 276, 305, 305, 315, 315, 342, 342, 361, 361, 380, 380, 386, 386, 419, 419, 431, 431, 459, 459, 466, 466, 510, 510, 545, 545, 604, 604, 618, 618, 702, 702, 710, 710], "q = (1/2, 0, 1/2)": [127, 127, 131, 131, 206, 206, 209, 209, 230, 230, 253, 253, 256, 256, 272, 272, 292, 292, 297, 297, 336, 336, 347, 347, 365, 365, 389, 389, 412, 412, 423, 423, 452, 452, 497, 497, 533, 533, 565, 565, 599, 599, 641, 641, 658, 658, 712, 712]}, "dispersion_cm-1": {"(ζ, 0, 0)": {"ζ = 0": [0, 0, 0, 135, 194, 209, 216, 216, 236, 237, 248, 253, 259, 278, 285, 287, 291, 307, 308, 321, 327, 339, 339, 362, 374, 383, 383, 406, 410, 416, 424, 448, 449, 454, 480, 498, 513, 524, 560, 569, 576, 601, 602, 629, 664, 691, 722, 748], "ζ = 1/4*": [53, 55, 100, 145, 184, 208, 215, 219, 235, 248, 252, 253, 256, 271, 274, 289, 301, 305, 316, 321, 322, 341, 347, 353, 375, 377, 393, 398, 402, 416, 422, 438, 442, 456, 492, 498, 510, 513, 564, 565, 583, 597, 613, 629, 659, 691, 718, 748], "ζ = 1/2": [76, 83, 139, 152, 172, 198, 213, 240, 241, 241, 249, 263, 268, 269, 269, 288, 292, 309, 313, 317, 329, 337, 340, 365, 368, 381, 387, 398, 399, 402, 414, 437, 438, 455, 488, 502, 506, 527, 549, 561, 600, 611, 613, 621, 652, 690, 715, 747]}, "(0, ζ, 0)": {"ζ = 0": [0, 0, 0, 135, 180, 207, 209, 216, 236, 244, 252, 253, 259, 278, 283, 287, 292, 306, 307, 326, 327, 339, 344, 362, 374, 383, 406, 410, 416, 424, 431, 446, 448, 454, 487, 498, 505, 513, 524, 563, 570, 602, 629, 651, 659, 664, 722, 764], "ζ = 1/4*": [41, 60, 81, 121, 186, 199, 210, 223, 230, 236, 247, 258, 261, 271, 276, 286, 301, 305, 307, 334, 340, 345, 346, 363, 366, 384, 407, 409, 416, 416, 430, 447, 450, 461, 474, 498, 507, 522, 529, 553, 563, 603, 630, 648, 659, 660, 729, 761], "ζ = 1/2": [77, 93, 94, 123, 182, 196, 206, 215, 229, 237, 251, 259, 263, 264, 276, 283, 303, 304, 313, 335, 340, 359, 359, 360, 368, 382, 399, 402, 412, 422, 429, 443, 457, 462, 466, 488, 518, 533, 537, 545, 550, 603, 632, 646, 655, 659, 738, 756]}, "(0, 0, ζ)": {"ζ = 0": [0, 0, 0, 135, 185, 209, 210, 216, 236, 237, 245, 253, 259, 278, 286, 287, 291, 307, 317, 321, 327, 339, 343, 362, 374, 383, 406, 407, 416, 424, 445, 448, 449, 454, 461, 498, 513, 518, 524, 560, 601, 602, 613, 629, 664, 691, 722, 754], "ζ = 1/4*": [59, 62, 116, 140, 187, 201, 216, 217, 228, 245, 248, 253, 259, 271, 274, 286, 296, 308, 311, 316, 334, 344, 346, 356, 375, 383, 393, 403, 410, 423, 439, 445, 451, 455, 475, 493, 506, 510, 540, 560, 597, 599, 610, 625, 670, 705, 714, 747], "ζ = 1/2": [96, 96, 138, 138, 197, 197, 225, 225, 245, 245, 249, 249, 261, 261, 277, 277, 301, 301, 314, 314, 339, 339, 354, 354, 371, 371, 392, 392, 413, 413, 434, 434, 458, 458, 482, 482, 524, 524, 538, 538, 596, 596, 615, 615, 691, 691, 730, 730]}}, "density_of_states": {"bin_width_cm-1": 40, "percent_of_modes": [0, 1, 4, 3, 2, 9, 12, 9, 10, 9, 8, 6, 4, 5, 3, 6, 3, 3, 3, 0]}, "mean_frequency_cm-1": 384, "mean_frequency_by_element_cm-1": {"Li": 354, "Sb": 241, "O": 443}, "debye_temperature_of_the_mean_frequency_K": 737, "widest_gap_cm-1": 20, "branch_groups": [{"branches": 4, "range_cm-1": [0, 152], "kinetic_energy_percent": {"Sb": 68, "O": 24}}, {"branches": 44, "range_cm-1": [172, 764], "kinetic_energy_percent": {"O": 52, "Li": 40}}], "zero_point_energy_meV_per_atom": 71.4, "vibrational_free_energy_meV_per_atom": {"50 K": 71, "100 K": 71, "200 K": 64, "298 K": 51, "600 K": -24, "1000 K": -178}, "vibrational_entropy_J_per_K_mol_atoms": {"50 K": 0.5, "100 K": 2.7, "200 K": 9.4, "298 K": 16.0, "600 K": 30.8, "1000 K": 42.9}, "isochoric_heat_capacity_J_per_K_mol_atoms": {"50 K": 1.4, "100 K": 5.7, "200 K": 14.1, "298 K": 18.6, "600 K": 23.0, "1000 K": 24.2}, "isochoric_specific_heat_at_298_K_J_per_g_K": 0.72, "mean_on_site_force_constant_N_per_m": {"Li": 56, "Sb": 634, "O": 212}, "rms_displacement_along_one_axis_at_298_K_Å": {"Li": 0.119, "Sb": 0.06, "O": 0.079}, "rms_displacement_along_one_axis_at_0_K_Å": {"Li": 0.088, "Sb": 0.03, "O": 0.055}, "rms_displacement_by_axis_at_298_K_Å": {"Li": {"a": 0.121, "b": 0.118, "c": 0.122}, "Sb": {"a": 0.065, "b": 0.06, "c": 0.055}, "O": {"a": 0.08, "b": 0.08, "c": 0.077}}}, "structure": {"cell": {"a": 5.113, "b": 6.079, "c": 5.113, "beta": 108.54}, "sites": [["Li", "2e", 0, 0.0709, 0.25], ["Li", "2e", 0, 0.6469, 0.25], ["Li", "2f", 0.5, 0.8891, 0.25], ["Sb", "2f", 0.5, 0.3555, 0.25], ["O", "4g", 0.255, 0.1386, 0.0227], ["O", "4g", 0.2762, 0.3977, 0.5061]], "relaxed_in": "r²SCAN", "starting_structure": "a measured one from the Crystallography Open Database"}, "ground_state": {"method": "r²SCAN", "program": "dft", "energy_above_hull_meV_per_atom": 0, "magnetic_order": "none"}, "notes_on_the_results": {"notes": ["The zone's boundary is listed only where a wave doubles the cell. The softest mode there has 69% of its kinetic energy on Sb and 27% on O, and moves the atoms mostly along c."]}, "run_times": {"this_property": ["r²SCAN single point, 29 runs (16 atoms, 64 k-points): 10 to 13 s each on 4 vCPUs (AMD EPYC), summing to 5.7 min.", "r²SCAN single point, 86 runs (32 atoms, 32 k-points): 6 to 12 s each on 16 vCPUs (AMD EPYC), summing to 12 min.", "r²SCAN DFPT permittivity and Born charges with their ground state (16 atoms, 60 k-points, further k-points of its own for the field's response): 11 s on 16 vCPUs (AMD EPYC).", "phonopy, phonon spectrum and thermal properties from given force constants (16 atoms): 6 s on 4 vCPUs (AMD EPYC).", "phonopy, phonon density of states from given force constants (16 atoms): 4 s on 4 vCPUs (AMD EPYC).", "phonopy, phonon dispersion from given force constants (16 atoms): 2 s on 4 vCPUs (AMD EPYC).", "Together these used 3.7 vCPU-hours."]}}